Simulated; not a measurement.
{"formula": "Cd8Te7Se", "space_group": "F-43m", "property": "core-level shift in X-ray photoemission", "of": {"line": "Te 3d", "reference": "NiTe₂, in space group 164"}, "method": {"name": "r²SCAN without spin–orbit coupling, with a core electron taken out of one atom in a supercell of 64 atoms, and the valence electrons relaxed (ΔSCF). Our own script subtracts the reference crystal's result", "program": "VASP 6.6.1, with our DFT code and pydefect 0.10.1 for a charged supercell's images", "known_error": "In our tests on 31 lines of mostly covalent crystals with a gap and no oxygen or halogen, it missed the measured shifts by 0.3 eV on average, usually too high, and by about 0.9 in diamond, AlN and ZnS, while in ionic oxides most shifts were about 1 eV too high."}, "notes": ["The hole leaves the supercell charged. The screening part includes a correction of +0.21 eV for its periodic images, with the electrons' permittivity of 7.4 that our DFT code gives in r²SCAN.", "Counted from the valence band's top, as the known error's measurements of such crystals are too, a shift tells as much of that top as of the atom's charge. Counted from the Fermi level, as most spectra are, the line would lie higher by up to that top's real distance from the conduction band. The top is r²SCAN's, whose error differs between kinds of state, so a small shift between two crystals with unlike tops may be the functional's.", "If the valence band's top is mainly of the p states of Te, spin–orbit coupling would raise it, and the shift with it, by tenths of an eV.", "The sites of Te are numbered as the structure lists them, and a value without a site is the mean over its atoms.", "A positive shift is a higher binding energy than the reference's. The initial-state part is from the level's depth in the ground state, and the screening part is positive where the hole is screened less well than in the reference. Satellites, vibrations and surfaces are left out.", "The level's depth is from the crystal's own cell, and the screening part from two runs of the supercell with the same settings, with the hole and without. There the hole's atom is a species of its own, and the others may have softer PAW files.", "The reference was calculated at its measured structure.", "The remaining notes are on the crystal's structure and ground state.", "Without spin–orbit coupling, a narrow gap in r²SCAN+rVV10 of a compound of Sb, Te, Hg or Tl can be too wide as well as too narrow.", "With spin–orbit coupling a gap in r²SCAN+rVV10 is usually too narrow, so it needn't be nearer the real one than the gap without."], "caution": "The crystal's structure or ground state is in some doubt; see the notes after the results.", "structure": {"cell": {"a": 12.931}, "sites": [["Cd", "16e", 0.1254, 0.1254, 0.1254], ["Cd", "16e", 0.6201, 0.6201, 0.6201], ["Te", "4a", 0, 0, 0], ["Te", "24g", 0.5011, 0.25, 0.25], ["Se", "4b", 0.5, 0.5, 0.5]], "relaxed_in": "r²SCAN+rVV10", "starting_structure": "an ordered model of a disordered alloy, made by putting other elements into a structure from the Materials Project or the Crystallography Open Database and relaxing it with the learned potential PET-OMat"}, "values": {"binding_energy_from_the_valence_band_top_eV": 571.99, "binding_energy_shift_eV": -0.63, "initial_state_part_eV": -1.55, "screening_part_eV": 0.93, "binding_energy_from_the_valence_band_top_by_site_eV": {"Te1": 571.94, "Te2": 572.0}, "binding_energy_shift_by_site_eV": {"Te1": -0.68, "Te2": -0.62}, "initial_state_part_by_site_eV": {"Te1": -1.61, "Te2": -1.54}, "screening_part_by_site_eV": {"Te1": 0.93, "Te2": 0.93}, "counted_from": "the valence band's top", "reference_counted_from": "the Fermi level"}, "ground_state": {"method": "r²SCAN+rVV10", "program": "our DFT code", "energy_above_hull_meV_per_atom": 7, "magnetic_order": "none"}, "notes_on_the_results": {"notes": ["The remaining notes are on the crystal's structure and ground state.", "The ground state's band edges weren't searched for again with spin–orbit coupling, so its gap with that may be too wide."]}, "run_times": {"this_property": ["Our DFT code, r²SCAN DFPT permittivity and Born charges with their ground state (16 atoms, 4×4×4 k-mesh, 6×6×6 k-mesh for the density and further k-points of its own for the field's response): 2.4 min on 16 vCPUs (AMD EPYC).", "pydefect, image-charge correction: 2 s on 4 vCPUs (AMD EPYC).", "Its runs, timed or not, include those on its reference."]}}